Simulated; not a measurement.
{"formula": "La3ReO8", "space_group": "Cmcm", "property": "dielectric response", "method": {"name": "r²SCAN perturbation theory, at 0 K", "program": "dft", "known_error": "In our tests against measurements, in r²SCAN, electronic permittivities over 5, in transition metals' compounds, were typically 16% too high (12 crystals)."}, "notes": ["The indices and the reflectance, at normal incidence, hold well below the gap and above the vibrations, and the polarisability is by Clausius and Mossotti's relation. A single permittivity is a mean over directions, and the single index and the reflectance follow from the mean electronic permittivity. The principal indices are listed lowest first, and the birefringence is their spread.", "Tensors have x along a and y in the plane of a and b, and a Born tensor is that of the atom at its site's listed position, with a row for each direction of the field. An element's sites are numbered in the structure's order.", "The listed frequencies are harmonic, at Γ and transverse, with each degenerate set given once, and a negative one is imaginary. Stability away from Γ wasn't calculated.", "The values leave out spin–orbit coupling.", "The remaining notes are on the crystal's structure and ground state.", "The gap in r²SCAN is typically 20 to 30% too narrow, by our tests."], "caution": "Some of these results are doubtful; see the notes after them.", "values": {"static_permittivity": null, "electronic_permittivity": 5.22, "ionic_permittivity": null, "refractive_index": 2.28, "principal_refractive_indices": [2.257, 2.289, 2.308], "birefringence": 0.051, "reflectance_below_the_gap": 0.153, "electronic_polarisability_Å3_per_formula_unit": 23.5, "static_permittivity_tensor": null, "electronic_permittivity_tensor": [[5.24, 0, 0], [0, 5.09, 0], [0, 0, 5.33]], "born_charges_e": [{"site": "La1", "mean": 4.57, "tensor": [[5.07, 0, 0], [0, 4.17, 0], [0, 0, 4.47]]}, {"site": "La2", "mean": 4.42, "tensor": [[4.36, 0.05, 0], [-0.23, 4.56, 0], [0, 0, 4.34]]}, {"site": "Re", "mean": 8.14, "tensor": [[8.13, 0, 0], [0, 7.93, 0], [0, 0, 8.35]]}, {"site": "O1", "mean": -2.46, "tensor": [[-1.64, 0, 0], [0, -4.62, 0], [0, 0, -1.13]]}, {"site": "O2", "mean": -2.64, "tensor": [[-2.49, 0, 0], [0, -3.95, 0], [0, 0, -1.49]]}, {"site": "O3", "mean": -2.83, "tensor": [[-2.34, 0, 0], [0, -2.8, 0.52], [0, 0.55, -3.34]]}, {"site": "O4", "mean": -2.78, "tensor": [[-2.07, 0, 0], [0, -1.58, -0.26], [0, 0.13, -4.7]]}, {"site": "O5", "mean": -2.61, "tensor": [[-4.49, -0.34, 0], [-0.15, -1.94, 0], [0, 0, -1.41]]}], "infrared_active_frequencies_cm-1": [-87, 38, 94, 96, 133, 146, 158, 172, 183, 184, 226, 255, 280, 285, 300, 307, 307, 378, 382, 426, 439, 479, 508, 583, 583, 584, 640, 731, 837], "permittivity_that_each_adds": null, "other_optical_frequencies_cm-1": [-69, -61, 71, 73, 80, 85, 101, 101, 106, 127, 153, 154, 160, 162, 190, 210, 210, 222, 258, 265, 267, 269, 328, 354, 363, 371, 379, 379, 438, 439, 439, 442, 459, 551, 566, 579, 605, 611, 699, 841], "highest_polar_longitudinal_frequency_cm-1": 840}, "structure": {"cell": {"a": 8.69, "b": 12.465, "c": 6.23}, "sites": [["La", "4c", 0, 0.1027, 0.25], ["La", "8g", 0.2238, 0.3847, 0.25], ["Re", "4c", 0, 0.6803, 0.25], ["O", "4c", 0, 0.5345, 0.25], ["O", "4c", 0, 0.8365, 0.25], ["O", "8e", 0.1641, 0, 0], ["O", "8f", 0, 0.3042, 0.0472], ["O", "8g", 0.217, 0.6877, 0.25]], "relaxed_in": "r²SCAN", "starting_structure": "a calculated one from the Materials Project"}, "ground_state": {"method": "r²SCAN", "program": "dft", "energy_above_hull_meV_per_atom": 17, "magnetic_order": "none"}, "notes_on_the_results": {"notes": ["The static permittivity is too unsure to count as a result. A vibration at Γ is imaginary, at 87i cm⁻¹, so in r²SCAN the crystal would distort, unless zero-point motion or heat holds it. The ions' response holds only at a minimum. Moving the atoms along the vibration at 87i cm⁻¹ would lower the space group to Cmc2_1. From the electrons and the real vibrations alone, the static permittivity would be 26.9 along a, 26.1 along b and 156 along c, with a mean of 69.6. That leaves out a polar vibration that came out imaginary or at zero, so a real crystal's value may be far higher for a field along that vibration's dipole.", "The lowest optical vibration's kinetic energy is 68% O and 30% La, and the highest one's 100% O.", "By site, the lowest vibration's kinetic energy is 22% O2, 22% O4, 19% La2, 14% O5 and 11% La1.", "The structure's symmetry forbids piezoelectricity.", "The remaining notes are on the crystal's structure and ground state.", "The crystal's relaxation began in space group P2_1/m with 24 atoms in the primitive cell, and ended within 0.03 Å of the higher symmetry of space group Cmcm.", "The crystal lies 17 meV per atom above another structure of this formula, one built by analogy with a form of Pr₃ReO₈, in space group P2_1/c."]}, "run_times": {"this_property": ["r²SCAN DFPT Γ-point phonons, permittivity and Born charges with their ground state (24 atoms, 48 k-points, further k-points of its own for the field's response): 2.0 min on 16 vCPUs (Intel Xeon)."]}}